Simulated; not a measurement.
{"formula": "Na4Pa3NbN8", "space_group": "R-3m", "property": "electric field gradients and quadrupole couplings", "method": {"name": "r²SCAN", "program": "dft", "known_error": "In our tests on 74 crystals, 83 quadrupole couplings of various elements lay typically 10% from the measured ones, and within 25% four times in five, though small ones can be far off."}, "notes": ["The gradients are for atoms at rest. Vzz is the tensor's principal value of largest size. A coupling is the size of eQVzz/h, for the isotope's tabulated quadrupole moment Q (Stone, IAEA, INDC(NDS)-0833, 2021). A site's number counts its element's sites in the structure's order. The gradients are calculated with harder PAW data than usual, which can change the gradients at elements other than Pa by about a tenth.", "Spin–orbit coupling is left out, which can move the gradients at and beside Pa. In our tests it moved some heavy elements' by next to nothing, and Bi's in Bi₂Se₃ by over half.", "The remaining notes are on the crystal's structure and ground state.", "Few compounds of Pa have been made, so a missing competing phase is likelier than usual.", "The gap in r²SCAN is typically 20 to 30% too narrow, by our tests.", "With spin–orbit coupling a gap in r²SCAN is usually too narrow, so it needn't be nearer the real one than the gap without."], "caution": "Some of these results are doubtful; see the notes after them.", "values": {"sites": {"Na1": {"Vzz_1e21_V_per_m2": -0.34, "asymmetry": 0.0, "isotope": "23Na", "quadrupole_coupling_size_MHz": 0.866, "highest_NQR_line_MHz": 0.433}, "Na2": {"Vzz_1e21_V_per_m2": -0.78, "asymmetry": 0.03, "isotope": "23Na", "quadrupole_coupling_size_MHz": 1.96, "highest_NQR_line_MHz": 0.98}, "Pa": {"Vzz_1e21_V_per_m2": 71.9, "asymmetry": 0.02, "Vzz_axis": "at 68° to its shortest bond (to N)"}, "Nb": {"Vzz_1e21_V_per_m2": 6.82, "asymmetry": 0.0, "isotope": "93Nb", "quadrupole_coupling_size_MHz": 52.8, "highest_NQR_line_MHz": 8.8}, "N1": {"Vzz_1e21_V_per_m2": 2.44, "asymmetry": 0.0, "isotope": "14N", "quadrupole_coupling_size_MHz": 1.21, "highest_NQR_line_MHz": 0.906}, "N2": {"Vzz_1e21_V_per_m2": -1.65, "asymmetry": 0.98, "isotope": "14N", "quadrupole_coupling_size_MHz": 0.815, "highest_NQR_line_MHz": 0.81}}}, "structure": {"cell": {"a": 6.916, "c": 16.926}, "sites": [["Na", "3a", 0, 0, 0], ["Na", "9e", 0.5, 0, 0], ["Pa", "9d", 0.5, 0, 0.5], ["Nb", "3b", 0, 0, 0.5], ["N", "6c", 0, 0, 0.23], ["N", "18h", 0.1588, 0.8412, 0.5623]], "relaxed_in": "r²SCAN", "starting_structure": "a calculated one from the Alexandria database"}, "ground_state": {"method": "r²SCAN", "program": "dft", "energy_above_hull_meV_per_atom": 41, "magnetic_order": "none"}, "notes_on_the_results": {"notes": ["Among the atoms of Pa, Vzz lies along 3 different directions.", "Where the asymmetry is near 1, Vzz's sign and axis say little."]}, "run_times": {"this_property": ["r²SCAN single point with electric field gradients (16 atoms, 6×6×6 k-mesh, 800 eV cutoff): 76 s on 4 vCPUs (AMD EPYC)."]}}